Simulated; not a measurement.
{"formula": "IrPtCuGa", "space_group": "F-43m", "property": "Bader charges", "method": {"name": "r²SCAN, with Bader's analysis of the density", "program": "our DFT code", "known_error": "In our tests on over 100 crystals, our DFT code's and VASP's mean charges of an element differed by 0.01 e in the median, and by about 0.3 e at most, in perchlorates, where our DFT code's match a calculation with all the electrons."}, "notes": ["A Bader charge is not an oxidation state: in a salt it's usually smaller, and in an alloy it also counts how the atoms share the space.", "Our own script averages the atoms' charges, and gives any maximum of the density on a bond between two like atoms of a non-metal or metalloid to those atoms.", "Electrons between the atoms, as in an electride, count as an atom's unless the density has a maximum there.", "The values leave out spin–orbit coupling."], "structure": {"cell": {"a": 6.01}, "sites": [["Ir", "4a", 0, 0, 0], ["Pt", "4b", 0.5, 0.5, 0.5], ["Cu", "4c", 0.25, 0.25, 0.25], ["Ga", "4d", 0.75, 0.75, 0.75]], "relaxed_in": "r²SCAN", "starting_structure": "a calculated one from the Alexandria database"}, "values": {"mean_charges_e": {"Ir": -0.61, "Pt": -0.65, "Cu": 0.36, "Ga": 0.9}, "mean_basin_volumes_Å3": {"Ir": 17.4, "Pt": 17.3, "Cu": 9.7, "Ga": 9.8}}, "ground_state": {"method": "r²SCAN", "program": "our DFT code", "energy_above_hull_meV_per_atom": 53, "magnetic_order": "none"}, "run_times": {"this_property": ["Our DFT code, r²SCAN single point with Bader charges (4 atoms, 16×16×16 k-mesh): 16 s on 4 vCPUs (AMD EPYC)."]}}